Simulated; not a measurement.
{"formula": "LuRu3O9", "space_group": "P2_1/m", "property": "refractive index and optical absorption", "method": {"name": "r²SCAN by independent particles, moved to HSE06's gap, without excitons, local fields, phonons or spin–orbit coupling", "program": "dft", "known_error": "We have no test on magnets, and in our tests on 54 other crystals with direct gaps over 1.2 eV, it missed the refractive index measured below the gap by 3% on average."}, "notes": ["r²SCAN puts lutetium's filled 4f level too high, so it may form the valence top here or mix into it, where a real crystal's doesn't.", "The onsets share the error of HSE06's gap. In our one test on a magnet of a 4d or 5d metal HSE06's gap was about 2 eV wider than the measured one, and in 44 magnetic insulators of 3d metals it missed by 0.7 eV on average.", "The remaining notes are on the crystal's structure and ground state.", "r²SCAN can choose the wrong magnetic order, or give one to a crystal that really has none."], "caution": "Some of these results are doubtful; see the notes after them.", "structure": {"cell": {"a": 5.101, "b": 7.23, "c": 7.981, "beta": 94.18}, "sites": [["Lu", "2e", 0.0343, 0.25, 0.4319], ["Ru", "2a", 0, 0, 0], ["Ru", "4f", 0.4633, 0.0045, 0.6939], ["O", "2e", 0.11, 0.25, 0.9848], ["O", "2e", 0.3237, 0.25, 0.6601], ["O", "2e", 0.4065, 0.25, 0.305], ["O", "4f", 0.1467, 0.5676, 0.7864], ["O", "4f", 0.2552, 0.5437, 0.4694], ["O", "4f", 0.3222, 0.5603, 0.1203]], "relaxed_in": "r²SCAN", "starting_structure": "a guess, made by putting other elements into another crystal's structure, and relaxing or resizing it with learned potentials"}, "values": {"refractive_index_at_long_wavelengths": 3.53, "electronic_permittivity": 12.5, "refractive_index_at_589_nm": 4.37, "refractive_index_at_589_nm_by_polarisation": {"along b": 4.14, "at 37° from a": 4.14, "at 41° from c": 4.85}, "birefringence_at_long_wavelengths": 0.647, "birefringence_at_589_nm": 0.704, "abbe_number": null, "onset_of_direct_absorption_at_1_per_μm_eV": 1.52, "onset_above_band_gap_eV": 0.08, "onset_of_direct_absorption_at_10_per_μm_eV": 1.64, "direct_absorption_at_589_nm_per_μm": 42, "efficiency_of_an_ideal_solar_cell_0.5_μm_thick_by_direct_absorption_percent": 30.1}, "ground_state": {"method": "r²SCAN", "program": "dft", "energy_above_hull_meV_per_atom": 0, "magnetic_order": "antiferromagnetic"}, "notes_on_the_results": {"notes": ["Every transition is moved up by 1.05 eV, which makes the least direct gap 1.47 eV, as in HSE06. The band gap in HSE06 is 1.44 eV, and without phonons nothing is absorbed between the two.", "The transition across r²SCAN's least direct gap is forbidden or nearly so: its Kane energy 2|p|²/m is under 0.01 eV. The first transition at that point whose mean Kane energy is 1 eV or more lies 2.88 eV higher.", "The polarisations' onsets lie close together: their spread, from where one reaches 1 per μm to where all do, is 0.06 eV.", "Up to 8 eV, the mean ε₂, smoothed, has peaks of 18 at 2.3 eV and 8.7 at 4.3 eV.", "Light of 589 nm lies above the direct gap, so the index there is the real part of a complex one, which we haven't tested and which can change fast with the wavelength. The mean index doesn't rise from 656 nm to 486, where it is 4.46 and 3.20, so it has no Abbe number.", "Sunlight (AM1.5G) offers 31.1 mA/cm² above the band gap of 1.44 eV, of which a film 500 nm thick on a mirror, with no reflection at its front, absorbs 28.5. With only the radiative loss of a perfect absorber with that gap, a film's efficiency would be 30.1%. That is as uncertain as the absorption near the edge.", "The shift exceeds the gap that it corrects, so the strength of the absorption near the edge is uncertain. Where that absorption is strong, the index is uncertain too, even at long wavelengths. In a magnet one shift for all transitions is crude, and those within an ion's own shell, which colour many such crystals, are missing.", "HSE06 can hold up moments and open a false gap in a compound of a 4d or 5d metal that is really a metal, as many ruthenates and molybdates are.", "The remaining notes are on the crystal's structure and ground state.", "Without a U, the gap in r²SCAN of a compound with moments on an open d shell can be several times too narrow.", "The ground state leaves out spin–orbit coupling, which is strong on Ru, and can change or remove the moments, and with them the order and any gap."]}, "run_times": {"this_property": ["HSE06 single point with band energies (52 atoms, 18 k-points, bands at 7 k-points, spin-polarised): 2.0 min on 32 vCPUs (AMD EPYC).", "r²SCAN single point with independent-particle optics, 2 runs (52 atoms, 72 k-points, spin-polarised): 2.0 min (1 k-point for the optics, 138 empty bands) and 2.6 h (215 empty bands) on 16 vCPUs (AMD EPYC).", "Together these used 44 vCPU-hours."]}}